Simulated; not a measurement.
{"formula": "La3YNi8", "space_group": "R3m", "property": "orbital make-up of the electronic states", "method": {"name": "r²SCAN, with Löwdin's projections of the states", "program": "our DFT code", "known_error": "In our tests on 61 crystals, our DFT code and VASP agreed within 0.05 eV on a centre and 1 point on a share nine times in ten, but another choice of orbitals often changes a share by 10 to 60% of itself, and typically moves a centre by 0.1 eV, or by 0.3 for an early metal's d and 0.7 for a metal's p."}, "notes": ["Our DFT code projects the states on free atoms' orbitals, made orthogonal by Löwdin's method, and our own script averages over energy, so counts and shares are approximate.", "A shell's centre is the mean energy of the middle 80% of its filled states, over all its element's atoms, and its marks are the means around their 10% and 90% points. Its count includes its share of the bonds, so a formally empty shell has one too.", "Energies are from the Fermi level, and states are counted down to −12 eV, or −17 for La 5d and Y 4d. A shell may have gaps between its marks, so its centre is a mean and needn't be a level. Weight in a distant band can pull a mark far out, and the centre too.", "Densities of states are of both spins, and are converged to about 5%, except beside narrow peaks and in dips. Those at the Fermi level are averaged over about 0.1 eV, so beside a steep edge they take in its tail.", "The rest of the states lies in shells that aren't named, such as most elements' outer s, or in no orbital, as between the atoms. Most metals' empty p shells aren't projected on, so their neighbours' counts and shares take in part of that weight.", "The d shells of La and Y are wide enough to take in part of the neighbours' states, so their weight in the filled states and at the Fermi level can be too high.", "The f shell of La is empty in the free atom, so its count is mixed in from other states, and its weight in the filled states and at the Fermi level depends much on the projection."], "structure": {"cell": {"a": 5.135, "c": 25.187}, "sites": [["La", "3a", 0, 0, 0], ["La", "3a", 0, 0, 0.1253], ["La", "3a", 0, 0, 0.5005], ["Y", "3a", 0, 0, 0.6249], ["Ni", "3a", 0, 0, 0.3121], ["Ni", "3a", 0, 0, 0.8128], ["Ni", "9b", 0.1662, 0.8338, 0.8977], ["Ni", "9b", 0.1681, 0.8319, 0.3944]], "relaxed_in": "r²SCAN", "starting_structure": "a calculated one from the Alexandria database"}, "values": {"filled_shells": {"La 5d": {"electrons_per_atom": 2.6, "centre_eV": -2.78, "lower_mark_eV": -4.8, "upper_mark_eV": -0.7}, "La 4f": {"electrons_per_atom": 0.3, "centre_eV": -1.91, "lower_mark_eV": -3.3, "upper_mark_eV": -0.5}, "Y 4d": {"electrons_per_atom": 2.2, "centre_eV": -2.72, "lower_mark_eV": -6.3, "upper_mark_eV": -0.7}, "Ni 3d": {"electrons_per_atom": 8.8, "centre_eV": -1.92, "lower_mark_eV": -3.0, "upper_mark_eV": -0.9}}, "states_at_the_fermi_level_per_eV_per_atom": 0.48, "mean_states_per_eV_per_atom_in_ranges_from_the_fermi_level": {"−1.5 to 0 eV": 1.61, "−0.3 to 0 eV": 0.66, "0 to 0.3 eV": 0.39, "0 to 1.5 eV": 0.81}, "shares_at_the_fermi_level_percent": {"Ni 3d": 48, "La 5d": 18, "Y 4d": 6, "La 4f": 3, "the rest": 25}, "states_at_the_fermi_level_per_eV_per_atom_of_its_element": {"La 5d": 0.35, "La 4f": 0.051, "Y 4d": 0.37, "Ni 3d": 0.34}}, "ground_state": {"method": "r²SCAN", "program": "our DFT code", "energy_above_hull_meV_per_atom": 26, "magnetic_order": "none"}, "notes_on_the_results": {"notes": ["Within 1.5 eV of the Fermi level the density of states, per eV and atom and averaged over about 0.1 eV, is highest (4.26) at −1.30 eV. It stays above half of that from −1.48 to −1.12 eV. Within 1.5 eV of the Fermi level it is lowest (0.33) at the upper end of that range."]}, "run_times": {"this_property": ["Our DFT code, r²SCAN single point with density of states (12 atoms, 8×8×8 k-mesh, 15×15×15 k-mesh for the density of states): 69 s on 16 vCPUs (AMD EPYC)."]}}